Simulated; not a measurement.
{"property": "local vibrational modes of a defect", "host": "bulk 2H-WS₂", "formula": "WS2", "defect": "N on a site of S paired with a vacancy of S", "symbol": "N_S–v_S", "charge": "+1", "space_group_of_the_host": "P6_3/mmc", "series": ["Local modes of N on a site of S paired with another defect, in bulk 2H-WS₂", "Local modes of N_S–v_S in bulk 2H-WS₂, by charge", "Local modes of N_S–v_S(+1) across hosts"], "method": "Every value is calculated by DFT, and not measured, in the plane-wave PAW program VASP 6.6.1, and is in the meta-GGA r²SCAN unless it's under another method's name. The cell has 72 sites, on the measured lattice (Schutte et al., Journal of Solid State Chemistry, 1987, doi:10.1016/0022-4596(87)90057-0), with one mean-value k-point, a cutoff of 500 eV and the PAW files N_GW_new, S_GW and W_sv_GW. Its charge has a uniform background, and its forces no correction for that. Each run began with a rough one in PBEsol, from neutral atoms, whose mismatch in charge can set off a BRMIX warning there. The form and spin that it starts from were the lowest at this charge in HSE06, in a search of many sites, shapes and spins in our DFT code, on an earlier build, in which this charge is stable for some Fermi levels. That leaves out states whose carrier spreads into the host's bands. Such a search misses a lower form in about 4% of cases. r²SCAN relaxed that start, and moved the light atom (N#1) by ±0.02 Å along three axes. The other force constants began as the perfect supercell's in r²SCAN, with guessed springs for new bonds. Those that a local mode needs were then calculated, by further moves along it, until at least 95% of it lay along calculated moves. That analysis is by our own code. To compare methods, the screened hybrid HSE06 and the GGAs PBEsol and RPBE were each set to relax the defect in that cell, and to move it there along the highest of those modes, up to three (only the highest of a degenerate set), allowing for a small change in their shape. All keep that one lattice. Each method's own would change its values. There is no dispersion term, spin–orbit coupling, temperature or zero-point expansion of the lattice.", "lab_check": "For modes of heavier atoms, r²SCAN passed a check against 45 measured lines in semiconductors, with none in an oxide. It found no mode for one. Its harmonic values of the rest were 2.0% off on average and 9% at worst, and its changes between defects in one host were 8% off, with the right sign in 269 of the 270 that were over 3%. HSE06 was about 2% off, and PBEsol and RPBE 3 to 4% too low. Over both H and heavier atoms, 45 isotope shifts were 4.6% off. Most of the measured lines were read in abstracts, reviews and tables, and no mode in a gap of the host's bands was among them.", "known_error": "In 95 defects in oxides, nitrides and other crystals with wide gaps, a cell of about twice this size changed local modes by 0.5% on average and 2.6% at most, but for one that relaxed otherwise. A 2×2×2 k-mesh changed those of about 120 defects by 0.2% on average and 3% at most. Harder PAW files at 950 eV changed 115 defects' modes by 0.5% on average and 7% at most. Moving every atom changed three defects' by at most 0.2%. A mode near a band's edge can count as local in one cell and not in another, and one can be missed if it's weakly localised, above all in a gap, or if it lies mostly on a displaced neighbour. Under 1,000 cm⁻¹ HSE06's values, which come from its forces, are now and then rough. ", "definitions": "A local mode here lies outside the perfect crystal's phonon bands (over 1% above their top, or in a gap and 2.5% clear of them), and has at least 30% of its kinetic energy on the light atoms and their neighbours. The defect's other atoms may have modes of their own, which are given apart, and only where they were calculated and lie over 2% above the bands. The point group is that of the atoms within about 3 Å of the defect, to 0.05 Å. Modes that it makes degenerate are given as one, at their mean, since the cell's shape and its k-points can split them, and can lower the point group too. Wavenumbers are harmonic unless they're called anharmonic, and are for each element's commonest isotope. Whether a mode shows in infrared absorption or Raman scattering isn't calculated. A light atom's force constants and own wavenumbers are with every other atom held, along its three principal axes, and aren't lines of a spectrum. Its quartiles are those of the wavenumbers among which its kinetic energy along that axis is shared once all atoms move. Inside the host's bands these are rough, since they rest mostly on the perfect crystal's force constants, and are no sharp lines. A small v is a vacancy.", "structure_in_r²SCAN": {"shape": "One N lies 0.93 Å from a 3-fold site of S, with 3 W at 1.94 Å. A 3-fold site of S is empty, 2.20 Å from the N.", "point_group": "C3v", "atoms_Å": {"N#1": "0.000 0.000 0.000", "W#2": "1.588 -0.920 -0.623", "W#3": "-1.589 -0.920 -0.624", "W#4": "-0.001 1.838 -0.629"}, "largest_force_left_eV/Å": 0.007}, "electrons_in_r²SCAN": {"net_spin_μB": 0, "least_gap_within_one_spin_at_the_k_point_eV": 0.74, "energies_of_other_net_spins_above_it_unrelaxed_eV": {"2 μB": 0.7}}, "top_of_the_host's_phonon_bands_in_r²SCAN": "449 cm⁻¹, from the force constants of a perfect cell of 120 sites. Those lack the long-range field of the longest longitudinal optical waves, which may lie higher, or in a gap. Without that field a gap among the optical bands can also close, and a mode in it then isn't listed.", "local_modes": [{"r²SCAN_wavenumber_cm⁻¹": 745, "degeneracy": 2, "split_in_this_cell_into_cm⁻¹": [747, 742], "lies": "66% above the host's phonon bands", "shares_of_its_kinetic_energy": {"N#1": 0.96}, "isotopes_in_r²SCAN": [{"change": "¹⁵N in place of ¹⁴N at N#1", "wavenumber_cm⁻¹": 721, "shift_cm⁻¹": -24.1}], "by_method_cm⁻¹": {"r²SCAN": 747, "HSE06": 759, "PBEsol": 730, "RPBE": 721}, "methods'_range_as_%_of_their_mean": 5.2}, {"r²SCAN_wavenumber_cm⁻¹": 496, "degeneracy": 1, "lies": "10% above the host's phonon bands", "shares_of_its_kinetic_energy": {"N#1": 0.75, "W#2": 0.05, "W#4": 0.05, "W#3": 0.05}, "moves_for_a_longest_of_1": {"N#1": "0.00 -0.01 1.00", "W#2": "0.05 -0.03 -0.04", "W#3": "-0.05 -0.03 -0.04", "W#4": "0.00 0.06 -0.04"}, "changes_of_bonds_with_those_moves": {"N#1–W#2": 0.39, "N#1–W#3": 0.39, "N#1–W#4": 0.4}, "direction_of_N#1's_move": "0° from the c axis", "isotopes_in_r²SCAN": [{"change": "¹⁵N in place of ¹⁴N at N#1", "wavenumber_cm⁻¹": 484, "shift_cm⁻¹": -12.2}], "by_method_cm⁻¹": {"r²SCAN": 496, "HSE06": 491, "PBEsol": 502, "RPBE": 504}, "methods'_range_as_%_of_their_mean": 2.5}], "light_atoms_in_r²SCAN": [{"atom": "N#1", "neighbours_Å": {"W#2": 1.938, "W#3": 1.939, "W#4": 1.942}, "principal_axes": [{"axis": "-0.99 0.16 0.00", "force_constant_eV/Å²": 27.6, "own_wavenumber_cm⁻¹": 732, "quartiles_cm⁻¹": [750, 750, 750]}, {"axis": "0.16 0.99 0.01", "force_constant_eV/Å²": 27.3, "own_wavenumber_cm⁻¹": 728, "quartiles_cm⁻¹": [740, 740, 740]}, {"axis": "0.00 -0.01 1.00", "force_constant_eV/Å²": 10.6, "own_wavenumber_cm⁻¹": 454, "quartiles_cm⁻¹": [450, 500, 500]}]}], "bonds_by_method_Å": {"mean from N#1 to W#2, W#3 and W#4": {"r²SCAN": 1.94, "HSE06": 1.933, "PBEsol": 1.943, "RPBE": 1.952}}, "host_crystal": {"primitive_cell_Å": ["3.1530 0.0000 0.0000", "-1.5765 2.7306 0.0000", "0.0000 0.0000 12.3230"], "supercell_matrices": {"72 sites": [[-2, 2, 0], [-4, -2, 0], [1, 0, 1]]}}, "run_times": ["r²SCAN relaxation, force constants and local modes, in VASP, in the small cell (71 atoms): 2,128 s on 16 vCPUs (AMD EPYC).", "HSE06 relaxation and displacements, in VASP, in the small cell (71 atoms): 3,511 s on 32 vCPUs (Intel Xeon).", "PBEsol relaxation and displacements, in VASP, in the small cell (71 atoms): 441 s on 16 vCPUs (Intel Xeon).", "RPBE relaxation and displacements, in VASP, in the small cell (71 atoms): 505 s on 16 vCPUs (Intel Xeon).", "r²SCAN single point at another spin, in VASP, in the small cell (71 atoms): 395 s on 16 vCPUs (Intel Xeon)."]}